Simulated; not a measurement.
{"formula": "SrGeOS2", "space_group": "P2_12_12_1", "property": "large polarons", "method": {"name": "r²SCAN, by Fröhlich's model and Feynman's solution of it, from the band masses, the Born charges and the vibrations at Γ", "program": "dft", "known_error": "In our tests on six simple semiconductors and halides, the electrons' coupling lay within 20% of the value that follows from measurements in five (listed by Devreese, arXiv:cond-mat/0004497) and was half of it in CuCl (whose measured phonon we took from memory), and holes, edges of d or f bands and compounds of Pb, Bi or Po weren't tested."}, "notes": ["Masses are in electron masses, at the polar phonons' energy from each band edge, and α is the Fröhlich coupling. The model leaves out short-range forces, which can trap a carrier whatever its α.", "The remaining notes are on the crystal's structure and ground state.", "The gap in r²SCAN is typically 20 to 30% too narrow, by our tests."], "structure": {"cell": {"a": 4.69, "b": 8.106, "c": 12.205}, "sites": [["Sr", "4a", 0.1114, 0.0799, 0.1434], ["Ge", "4a", 0.2392, 0.3436, 0.5687], ["O", "4a", 0.022, 0.823, 0.0372], ["S", "4a", 0.0909, 0.4158, 0.0312], ["S", "4a", 0.1086, 0.2622, 0.7299]], "relaxed_in": "r²SCAN", "starting_structure": "a guess, made by putting other elements into another crystal's structure, and relaxing or resizing it with learned potentials"}, "values": {"electron_frohlich_coupling": 2.23, "electron_polaron_binding_meV": 69, "electron_polaron_mass_m_e": 0.69, "hole_frohlich_coupling": 4.08, "hole_polaron_binding_meV": 129, "hole_polaron_mass_m_e": null, "mean_longitudinal_polar_phonon_meV": 30}, "ground_state": {"method": "r²SCAN", "program": "dft", "energy_above_hull_meV_per_atom": 0, "magnetic_order": "none"}, "notes_on_the_results": {"notes": ["ε∞ is 3.92 and ε₀ is 9.30, and 1/ε∞ − 1/ε₀, as a mean over directions, is 0.148. The longitudinal polar modes that screen most lie between 12 and 93 meV. One mean stands for them only roughly.", "Electrons, at Γ: the conductivity mass is 0.44, and α uses ⟨√m⟩² = 0.43. Summed over the polar modes, α is 2.23, and with a mean phonon of 30 meV the length √(ħ/2mω) is 17.1 Å. The polaron is bound by 68.6 meV, and its mass is 0.69.", "Holes, at Γ: the conductivity mass is 1.5, and α uses ⟨√m⟩² = 1.5. Summed over the polar modes, α is 4.08, and with a mean phonon of 30 meV the length √(ħ/2mω) is 9.3 Å. The polaron is bound by 129 meV, and its mass is 5.0. With the band's anisotropy, the coupling adds to the polaron's mass, to first order, as α = 5.09 would in a round band. By direction and band, the masses run from about 0.53 to 2.9 or more, so one mass stands for them only roughly. The band is no ellipsoid, and by a rough estimate its warping could change the polaron's mass by over a fifth. So the polaron's mass counts as no value.", "Each band within 0.12 eV of an edge is calculated out to 0.4 Å⁻¹ from it, and interpolated smoothly between the calculated directions. The conductivity mass is from the carriers' mean squared speed in those bands, by Boltzmann's weights. Their kT is set to two fifths of the phonons' energy, so that a parabolic band's current would be carried at that energy.", "For the coupling and the range of masses, a band is taken as a parabola in each direction, which understates α and the polaron's mass where it flattens further out. Where it doesn't reach the phonons' energy, the parabola is fitted where it comes nearest to that, and is rough. In the coupling, a split-off band counts by its Boltzmann factor at 300 K, or is left out if it's over 0.04 eV away and flat in some direction. A polaron's mass is the conductivity mass times the factor that Feynman's whole solution gives for the ellipsoid that best fits its band."]}, "run_times": {"this_property": ["r²SCAN DFPT Γ-point phonons, permittivity and Born charges with their ground state (20 atoms, 24 k-points, further k-points of its own for the field's response): 75 s on 16 vCPUs (AMD EPYC).", "r²SCAN single point with band energies (20 atoms, 24 k-points, bands at 56 k-points): 21 s on 16 vCPUs (AMD EPYC).", "Together these used 26 vCPU-minutes."]}}